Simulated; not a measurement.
{"formula": "Tl2Rh2USe6", "space_group": "C2/m", "property": "band gap", "method": {"name": "HSE06, without phonons or spin–orbit coupling", "program": "dft", "known_error": "We have no test on such magnets, and in our tests on four magnetic dioxides of actinides HSE06 missed the measured gap by 0.3 eV on average."}, "notes": ["The least direct gap is taken within one spin.", "Spin–orbit coupling, which is left out, may narrow this gap.", "In our tests on 202 insulators with thallium, it took 0.15 eV off the gap in the median, and up to 1.0.", "HSE06's band edges were sought on its k-mesh, at points where the ground state's bands lie at or near their edges, and where its own levels pointed to a narrower gap. So a place that symmetry doesn't fix is usually taken from those bands, and is only rough.", "HSE06 with spin–orbit coupling isn't set up here for magnets.", "Coordinates of k are in the reciprocal axes of the conventional cell.", "The remaining notes are on the crystal's structure and ground state.", "A partly filled 5f shell has several states in r²SCAN, and a calculation can end in one that is up to 0.1 eV per atom above the lowest, with another gap and another ranking of the magnetic orders.", "The ground state's moments on uranium are the spins alone, without the orbital moments that spin–orbit coupling brings. The real moments on uranium, and their order, may be quite different, or they may vanish.", "r²SCAN puts the filled 5f levels of uranium too high and the empty ones too low, which can close a gap, and then makes its magnetic order unreliable.", "r²SCAN+rVV10 can give a metal moments that are too large, or that the real one lacks, and can choose the wrong order."], "structure": {"cell": {"a": 6.355, "b": 11.102, "c": 8.121, "beta": 103.01}, "sites": [["Tl", "4g", 0, 0.1511, 0], ["Rh", "4h", 0, 0.3336, 0.5], ["U", "2c", 0, 0, 0.5], ["Se", "4i", 0.3175, 0, 0.3088], ["Se", "8j", 0.2378, 0.1835, 0.6909]], "relaxed_in": "r²SCAN+rVV10", "starting_structure": "a calculated one from the Alexandria database"}, "values": {"band_gap_eV": 1.02, "gap_type": "indirect", "valence_top_at": "near k = (0.2, 1, −0.2)", "conduction_bottom_at": "zone-boundary point k = (0, 1, 0.5)", "least_direct_gap_eV": 1.12, "least_direct_gap_at": "near k = (0.2, 1, −0.2)", "band_gap_with_spin_orbit_eV": null}, "ground_state": {"method": "r²SCAN+rVV10", "program": "dft", "energy_above_hull_meV_per_atom": 36, "band_gap_eV": 0.0, "band_gap_with_spin_orbit_eV": 0.0, "magnetic_order": "ferromagnetic"}, "notes_on_the_results": {"notes": ["Both edges belong to the majority spin.", "The structure was relaxed as a metal's, since r²SCAN+rVV10 leaves it no gap.", "The remaining notes are on the crystal's structure and ground state.", "Spin–orbit coupling takes the ground state's density of states at the Fermi level from 0.27 to 0.50 per eV per atom."]}, "run_times": {"this_property": ["HSE06 single point with band energies (11 atoms, 75 k-points, bands at 13 k-points, spin-polarised): 24 min on 16 vCPUs (Intel Xeon).", "HSE06 single point with band energies (11 atoms, 75 k-points, bands at 13 k-points, spin-polarised): 20 min on 32 vCPUs (Intel Xeon).", "PBEsol+U single point, 2 runs (11 atoms, 12 k-points, spin-polarised): 22 s to 3.5 min each on 4 vCPUs (Intel Xeon).", "PBEsol+U search for the lowest filling of the orbitals (11 atoms, 12 k-points, spin-polarised, light settings): 9.4 min on 4 vCPUs (Intel Xeon).", "Together these used 18 vCPU-hours."]}}